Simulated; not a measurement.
{"film": "amorphous In–Ga–Zn oxide (In:Ga:Zn = 2:3:1)", "defect": "one Cl in place of an O", "series": "Cl atoms in place of O in amorphous In–Ga–Zn oxide (In:Ga:Zn = 2:3:1), from site to site", "method": "Plane-wave PAW DFT in our DFT code, at the one k-point (¼, ¼, ¼) and at the film's own fixed lattice. r²SCAN found the structures, with the middle of a smooth cutoff at 330 eV in the searches and then at 540 eV. HSE06, DD-PBE0 and HISS are single points at those structures, at 510 eV. DD-PBE0 has 1/ε∞ = 0.282 of exact exchange, by the film's calculated ε∞, and HISS is a double range-separated hybrid. An even number of electrons was relaxed without spin, and then tested for a lower magnetic state in r²SCAN, but not in the hybrids. \"HSE06, relaxed\" is no single point, but has each structure converged again in HSE06. At each charge DFT relaxed starting structures about the site. Where a first round of those gave a form of the wanted sort, with an even number of electrons, a learned potential proposed more. The lowest form of that sort was taken, which needn't be the lowest in the cell. Where hops were searched, it then settled, step by step, into any lower minimum that it reaches with its charge kept, either over less than 0.2 eV or, if that minimum is no hop away, by a way no higher than its lowest hop. The film wasn't annealed about it. At +1 it's the ion Cl⁻ at the chosen O's site, or within 2.5 Å of it. At −1, r²SCAN searched for a form that traps two further electrons on metals, of which one lies within 4.2 Å of that site or of the ion. Where there is none, or the level (+1/−1) lies over the conduction edge, it's a shallow donor as far as this search shows, and any such trap is at most metastable. Its starts had the ion at or beside its site, so that form and level are for an ion that has had no time to diffuse away. Parting into a neutral vacancy and a distant ion is often lower, and is estimated apart, where both were calculated. That adds the vacancy's formation energy to that of the added ion that is its cell's lowest in r²SCAN, with no interaction or barrier. Charge 0 wasn't searched, since all three traps of one electron that we tested gave it to the band in a larger cell. A formation energy has the Fermi level at the same method's conduction edge, counts Cl from ½Cl₂ and O from ½O₂ at rest, and has Kumagai and Oba's correction for a charge's images. A level (q/q′) is the Fermi level at which those charges' lowest forms tie. Unless they say otherwise, levels are counted from the same method's conduction edge in the perfect cell, with its atoms at rest, so a positive one is in the band. The valence edge is that cell's highest filled level, and a level under it means that the holes would rather be in the band. Two charges' forms may lie at different places, and what is calculated from both then includes the energy of that move. The edges are from a 2×2×2 mesh through Γ. Electrons that spread over more than a quarter of the atoms are the band's, and give no value. Atoms' charges and spins, lengths and harmonic wavenumbers are r²SCAN's, the last with all but the defect's own atoms held. A free energy adds the ideal gases, those atoms' modes and an O₂'s spin states, less the chosen O's three modes for each O of the film that those atoms include or replace, and no other change in the film's vibrations or edges. To see whether the glass itself had relaxed, each of r²SCAN's forms was undone and relaxed, which can miss a gain. A form one hop away wasn't, and may include one. It's the end of a hop that was recorded, and others may end lower. In, Ga and Zn count as bonded to O, F or N within 2.65, 2.35 and 2.5 Å, and to Cl within 0.35 more. Two anions are bonded within 2.1 Å, or 2.3 with Cl. A metal's count of O leaves out an added O₂. Its bond to O is broken or made if it passes that length by 0.15 Å on both sides. Coordinates are in Å from the middle of the defect's anions, or from the O that has most of a lone hole, as are a form's distances to the chosen site and to other forms. The film's change leaves out any atom that is added or taken out, with its bonds.", "film's_making": "The film is modelled by 8 cubic, periodic and stoichiometric cells of 174 atoms, with no surface and no hydrogen of their own. A learned potential cooled each from a melt, at 10 K/ps from 1,900 to 700 K, at no pressure. r²SCAN relaxed the cells to zero pressure, though a cube keeps a shear stress of about 1 GPa, and aged them: it put a vacancy (neutral, and +2) or a proton at each O, or a hydride beside each metal atom, relaxed, undid that and relaxed again, and kept any form that was over 0.04 eV lower with no O–O or metal–metal bond. A wider search can still find lower ones. A sputtered or ALD film isn't made so, and its structure may differ.", "known_errors": "At 30 sites of ten such defects in three compositions, r²SCAN's search was repeated with up to twice the starts and other random shakes. Of their 55 forms, 51 kept their energy within 0.05 eV. The other four differed by 0.3 to 0.5 eV (20 to 35% of r²SCAN's mean gap), two each way, so a search can miss a lower form. The two that fell were among the five traps beside F or Cl, so the level (+1/−1) may well be too high, there by 0.15 eV. In cells four times as large, relaxed again in r²SCAN at the lower cutoff and with no new search, 55 formation energies moved by 0.13 eV, and 39 levels by 0.12 (root mean squares; both about 9% of that gap). Those of charged added O, of two holes and of two trapped electrons moved by up to 0.5. At the same structures, 16 r²SCAN levels differed in VASP by 0.04 eV, and 47 formation energies by 0.08 (root mean squares; 3 and 6% of that gap). At 15 sites this defect's formation energy at +1 was higher there, by 0.13 eV (9%) on average, for a reason that we haven't traced. From each method's conduction edge, 27 two-electron levels of added O, and of N, F or Cl in an O's place, lay on average 0.60 eV higher in r²SCAN than in the RPA with G₀W₀'s edge, and 0.42 higher in HSE06 (20 and 14% of G₀W₀'s gap). DD-PBE0's and HISS's differed from the RPA's by 2 and 4% of it (root mean squares).", "lab_check": "No energy or level of this defect in an amorphous film was compared with a measurement, so those and their trends with composition are unchecked. In crystals, the enthalpies of making ZnCl₂, GaCl₃ and InCl₃ from their metals' oxides and Cl₂, with O₂ given off, were compared with measured ones, at 298 K and with r²SCAN's harmonic modes. HSE06's were 0.06 eV off for each Cl (a root mean square; 25% of these small enthalpies), within our bar of 0.2 eV, r²SCAN's 28%, DD-PBE0's 24% and HISS's 9%. HSE06's changes between metals were off by 12% of the measured changes, within our bar of 50%. None has dispersion, which would lower these open crystals, so errors may cancel there. HSE06's gap of amorphous InGaZnO₄ is 21% under measured ones, and DD-PBE0's and HISS's are 8 to 9% over.", "cell": {"atoms": "In24 Ga36 Zn12 O102", "side_Å": 13.03, "film's_density_g/cm³": 5.81}, "site": "cell 1, site 82 (In2GaZn), an O that was chosen at random, apart from its cell's others", "that_O_in_the_perfect_film": {"its_metals_(and_how_many_O_each_has)": "Ga at 1.86 Å (4 O), Zn at 2.05 Å (4 O), In at 2.10 Å (6 O), In at 2.30 Å (6 O)", "Bader_charge_e": -1.3, "electron's_potential_energy_over_the_mean_at_O_eV": 0.0, "atoms_within_3.5_Å_of_it_xyz": "O 0.00 0.00 0.00; Ga 1.21 0.43 1.34; Zn 1.20 -1.53 -0.64; In -1.99 -0.63 0.17; In -0.20 1.45 -1.78; O 2.48 -0.21 0.17; O -1.82 0.14 -1.86; O -1.26 -2.61 -0.32; O -1.87 -0.10 2.32; O -1.45 2.65 -0.27; O 1.02 2.11 1.96; O 1.22 -0.81 2.78; O 1.28 2.76 -1.15; O 0.75 -2.43 -2.30"}, "cell's_gap_eV": {"r²SCAN": 1.36, "HSE06": 2.52, "DD-PBE0": 3.54, "HISS": 3.45, "HSE06, relaxed": 2.57}, "calculated_static_permittivity_in_the_correction": 12.9, "charges": [{"charge": "+1", "starting_structures": "26", "it_is": "a chloride ion", "its_anions": [{"atom": "Cl", "its_metals_(and_how_many_O_each_has)": "Ga at 2.27 Å (3 O), Zn at 2.40 Å (3 O), In at 2.62 Å (5 O)", "Bader_charge_e": -0.63}], "from_the_chosen_site_Å": 0.59, "film's_change": {"furthest_move": "In by 1.02 Å", "move_over_0.5_Å": "2 In, 1 O and 1 Ga", "bonds_broken": "2 In–O", "bonds_made": "1 In–O and 1 Ga–O"}, "atoms_within_3.5_Å_xyz": "Cl 0.00 0.00 0.00; Ga 1.79 0.73 1.18; Zn 1.71 -1.33 -1.04; In -2.35 -0.83 -0.81; O 2.71 0.19 -0.31; O -1.42 0.39 -2.31; O -1.51 0.31 2.29; O -1.19 -2.56 -0.81; In 0.07 1.82 -2.40; O 1.68 -0.50 2.55; O -1.10 2.92 -0.71; O 1.46 2.43 1.61", "its_own_atoms'_wavenumbers_cm⁻¹": [357, 219, 125], "formation_energy_eV": {"r²SCAN": 2.26, "HSE06": 2.5, "DD-PBE0": 2.9, "HISS": 2.91}, "of_which_the_images'_correction_in_r²SCAN_eV": 0.08, "to_add_for_a_free_energy_eV": {"against": "1 bar of Cl₂ and 0.2 bar of O₂", "100 °C": -0.05}}, {"charge": "−1", "starting_structures": "48, of which 35 shared their charge with a band, or had no bond to hold it", "it_is": "a chloride ion, with two electrons trapped near it", "its_anions": [{"atom": "Cl", "its_metals_(and_how_many_O_each_has)": "Zn at 2.33 Å (3 O), In at 2.54 Å (5 O), In at 2.70 Å (5 O), In at 2.91 Å (5 O)", "Bader_charge_e": -0.66}], "trapped_electrons": {"of_the_highest_filled_level": "Ga with 3 O has 19% (and gains 0.67 e), In with 5 O has 13% (and gains 0.42 e), Zn with 3 O has 8% (and gains 0.16 e)", "closest_of_those_metals": "Ga–In at 2.85 Å, against 3.57 in the perfect film"}, "from_the_chosen_site_Å": 2.39, "film's_change": {"furthest_move": "O by 1.31 Å", "move_over_0.5_Å": "5 O, 1 In and 1 Zn", "bonds_broken": "2 In–O and 1 Zn–O", "bonds_made": "2 In–O, 2 Ga–O and 1 Zn–O"}, "atoms_within_3.5_Å_xyz": "Cl 0.00 0.00 0.00; Zn -1.11 -1.75 1.06; In 2.25 0.63 1.01; In -1.99 1.71 -0.64; In 0.88 1.32 -2.44; O -1.17 1.03 -2.51; O -1.08 -2.69 -0.74; O 2.24 1.79 -0.90; O -0.61 2.95 0.23; O 1.59 -0.82 -2.44; O 1.06 -0.23 2.87; O 2.68 -1.36 0.83; Ga -0.78 0.27 3.05; O -3.20 0.05 -0.34; In 0.49 -2.55 -2.08", "its_own_atoms'_wavenumbers_cm⁻¹": [263, 248, 160], "trapped_electrons'_Kohn–Sham_level_from_the_conduction_edge_eV": {"r²SCAN": -0.67, "HSE06": -1.32, "DD-PBE0": -2.22, "HISS": -1.88, "HSE06, relaxed": -1.33}, "formation_energy_eV": {"r²SCAN": 3.21, "HSE06": 3.29, "DD-PBE0": 2.92, "HISS": 3.43, "HSE06, relaxed": 3.24}, "of_which_the_images'_correction_in_r²SCAN_eV": 0.11, "to_add_for_a_free_energy_eV": {"against": "1 bar of Cl₂ and 0.2 bar of O₂"}}], "between_the_charges'_forms_in_r²SCAN_Å": {"+1 and −1": 2.9}, "levels_from_the_conduction_edge_eV": {"(+1/−1)": {"r²SCAN": 0.48, "HSE06": 0.4, "DD-PBE0": 0.01, "HISS": 0.26}}, "stablest_of_these_charges_at_the_conduction_edge,_before_any_hop": {"r²SCAN": "+1", "HSE06": "+1", "DD-PBE0": "+1", "HISS": "+1"}, "those_methods_agree_on_it": true, "formation_energy_of_this_site's_bare_vacancy,_before_any_settling_elsewhere,_by_charge_eV": {"+2": {"r²SCAN": 2.33, "HSE06": 2.6, "DD-PBE0": 3.54, "HISS": 3.73, "HSE06, relaxed": 2.62}, "0": {"r²SCAN": 3.43, "HSE06": 3.26, "DD-PBE0": 3.36, "HISS": 3.81, "HSE06, relaxed": 3.25}}, "energy_of_filling_it_from_½Cl₂,_with_electrons_at_the_conduction_edge_eV": {"from charge 0 to +1": {"r²SCAN": -1.17, "HSE06": -0.77, "DD-PBE0": -0.46, "HISS": -0.9}, "from charge +2 to +1": {"r²SCAN": -0.08, "HSE06": -0.1, "DD-PBE0": -0.64, "HISS": -0.82}}, "if_it_parts_into_that_vacancy_and_a_distant_ion": {"added_ions_compared_in_this_cell": 1, "formation_energy_of_the_lowest_at_−1_eV": {"r²SCAN": -0.67, "HSE06": -0.42, "DD-PBE0": -0.88, "HISS": -0.85, "HSE06, relaxed": -0.47}, "its_sum_with_the_neutral_vacancy's_eV": {"r²SCAN": 2.76, "HSE06": 2.84, "DD-PBE0": 2.48, "HISS": 2.96, "HSE06, relaxed": 2.78}, "that_sum_over_the_searched_form_at_−1_eV": {"r²SCAN": -0.44, "HSE06": -0.44, "DD-PBE0": -0.44, "HISS": -0.47, "HSE06, relaxed": -0.46}, "level_(+1/−1)_with_that_sum,_from_the_conduction_edge_eV": {"r²SCAN": 0.25, "HSE06": 0.17, "DD-PBE0": -0.21, "HISS": 0.03}}, "notes": ["At charge −1 the ion lies 2.4 Å from its site, so that form may be better seen as an added ion near a neutral vacancy.", "At charge +1, relaxing in HSE06 led to another structure, with a move of 0.5 Å, so that has no value.", "In r²SCAN, HSE06, DD-PBE0 and HISS it's a shallow donor here, unless the ion can leave its site behind, and this form at −1 is at most metastable."], "note_on_the_runs": "A run of rough relaxations has up to four, with the time of all and the steps of the longest.", "run_times": ["rough r²SCAN relaxations of a search, in our DFT code, 36 runs (174 atoms): 117 to 2,392 s each on 4 vCPUs (AMD EPYC, Intel Xeon).", "relaxations with a learned potential, and not DFT (174 atoms): 7 s on one shared H100.", "r²SCAN relaxation and single point, in our DFT code, 2 runs (174 atoms): 229 to 407 s each on 8 vCPUs (AMD EPYC, Intel Xeon).", "single points in HSE06, DD-PBE0, HISS, with the search for lower states, in our DFT code, 2 runs (174 atoms): 45 s each on one H100.", "HSE06 relaxation and single point, in our DFT code, 2 runs (174 atoms): 24 to 26 s each on one H100.", "r²SCAN force constants by finite differences, in our DFT code, 3 runs (174 atoms): 170 to 439 s each on 8 vCPUs (AMD EPYC, Intel Xeon).", "the molecule Cl₂ in each method, with its modes, in our DFT code (2 atoms): 702 s on 8 vCPUs (Intel Xeon).", "the molecule O₂ in each method, in our DFT code (2 atoms): 42 s on one H200.", "rough r²SCAN relaxations of a search, in our DFT code (174 atoms): 13 s on one H200.", "r²SCAN relaxation and single point, in our DFT code (174 atoms): 17 s on one H200.", "single points in HSE06, DD-PBE0, HISS, with the search for lower states, in our DFT code (174 atoms): 57 s on one H200.", "HSE06 relaxation and single point, in our DFT code (174 atoms): 25 s on one H200.", "single points in r²SCAN, HSE06, DD-PBE0, HISS, with the search for lower states, in our DFT code (174 atoms): 138 s on one H200.", "single points in HSE06, with the search for lower states, in our DFT code (174 atoms): 40 s on one H200."]}